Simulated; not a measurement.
{"formula": "BaVO2(SeO3)F", "space_group": "Pbca", "property": "band gap under pressure", "method": {"name": "r²SCAN, from cells of slightly less and more volume with the shape and atoms relaxed, at 0 K", "program": "dft", "known_error": "In our tests of r²SCAN on nine mostly stiff crystals without moments, the gap's dE/d ln V was on average 1.0 eV from the measured one and its dE/dP 7 meV per GPa, though a soft crystal's error per GPa can be many times that."}, "notes": ["The remaining notes are on the crystal's structure and ground state.", "In our tests on thirteen oxides of pentavalent V, the gap in r²SCAN was from 13% narrower than the measured one to 30% wider, and more often wider."], "caution": "Some of these results are doubtful; see the notes after them.", "values": {"gap_slope_with_pressure_meV_per_GPa": -1.8, "gap_slope_with_log_volume_eV": 0.08, "least_direct_gap_slope_with_log_volume_eV": 0.08, "hydrostatic_bulk_modulus_GPa": 43.3}, "structure": {"cell": {"a": 8.394, "b": 13.133, "c": 10.134}, "sites": [["Ba", "8c", 0.1344, 0.187, 0.2324], ["V", "8c", 0.074, 0.5961, 0.9482], ["Se", "8c", 0.1748, 0.5805, 0.544], ["O", "8c", 0.0385, 0.0152, 0.3764], ["O", "8c", 0.129, 0.6026, 0.3878], ["O", "8c", 0.1451, 0.1467, 0.559], ["O", "8c", 0.1484, 0.6694, 0.8339], ["O", "8c", 0.2365, 0.046, 0.042], ["F", "8c", 0.0938, 0.7028, 0.0914]], "relaxed_in": "r²SCAN", "starting_structure": "a measured one from the Crystallography Open Database"}, "ground_state": {"method": "r²SCAN", "program": "dft", "energy_above_hull_meV_per_atom": 0, "band_gap_eV": 3.34, "magnetic_order": "none"}, "notes_on_the_results": {"notes": ["With 2% less and more volume (steps of 0.02 in ln V), and the shape and atoms relaxed, the pressure changes by +0.92 and −0.81 GPa, which is a bulk modulus of 43.3 GPa. Each 1% of volume changes a by 0.30%, b by 0.27% and c by 0.43%.", "The r²SCAN gap changes by −1 meV when squeezed and by +2 meV when stretched, so dE/d ln V is 0.08 eV and dE/dP is −1.8 meV per GPa.", "The gap stays direct, so the least direct gap has nearly the same slope.", "A slope of under 1 eV in the volume is within the method's error, so even its sign is unsure."]}, "run_times": {"this_property": ["r²SCAN relaxation in a fixed cell, 6 runs (72 atoms, 36 k-points): from 61 s (2 steps) to 2.6 min (5 steps) on 16 vCPUs (Intel Xeon), summing to 11 min.", "r²SCAN single point with band energies, 3 runs (72 atoms, 12 k-points, bands at 20 k-points): 42 to 48 s each on 16 vCPUs (Intel Xeon), summing to 2.3 min.", "Together these used 3.5 vCPU-hours."]}}